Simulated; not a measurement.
{"formula": "CsAgBrCl", "space_group": "P4/nmm", "property": "band gap", "method": {"name": "HSE06, without phonons or spin–orbit coupling, but for the values that name the coupling", "program": "dft", "known_error": "In our tests on 80 compounds of Cu or Ag, HSE06 missed the measured gap by 0.35 eV on average, and was usually too narrow."}, "values": {"band_gap_eV": 3.16, "gap_type": "indirect", "valence_top_at": "M", "conduction_bottom_at": "Γ", "least_direct_gap_eV": 3.86, "least_direct_gap_at": "Γ", "band_gap_with_spin_orbit_eV": 3.14}, "structure": {"origin_choice": 2, "cell": {"a": 5.183, "c": 9.86}, "sites": [["Cs", "2c", 0.25, 0.25, 0.2969], ["Ag", "2c", 0.25, 0.25, 0.8927], ["Br", "2a", 0.75, 0.25, 0], ["Cl", "2c", 0.25, 0.25, 0.6392]], "relaxed_in": "r²SCAN+rVV10", "starting_structure": "a calculated one, made by putting other elements into a structure from the Materials Project or the Crystallography Open Database and relaxing it with the learned potential PET-OMat"}, "ground_state": {"method": "r²SCAN+rVV10", "program": "dft", "energy_above_hull_meV_per_atom": 16, "band_gap_eV": 2.44, "magnetic_order": "none"}, "notes_on_the_results": {"notes": ["The gap with spin–orbit coupling is HSE06's, less the 0.02 eV that the coupling takes from the gap in r²SCAN on this structure."]}, "run_times": {"this_property": ["HSE06 single point with band energies (8 atoms, 75 k-points, bands at 3 k-points): 28 s on 16 vCPUs (Intel Xeon).", "r²SCAN single point, 2 runs (8 atoms): 5 s (75 k-points) and 7 s (150 k-points) on 4 vCPUs (AMD EPYC).", "r²SCAN single point with band energies, 2 runs (8 atoms, 75 k-points): 4 s (bands at 6 k-points) and 10 s (bands at 44 k-points) on 4 vCPUs (AMD EPYC).", "r²SCAN+SOC single point with band energies (8 atoms, 75 k-points, with a search for the band edges over many further k-points): 19 s on 16 vCPUs (AMD EPYC).", "Together these used 14 vCPU-minutes.", "Of these, the runs added for a study of the band edges with spin–orbit coupling (methods run: r²SCAN, r²SCAN+SOC) used 6.8 vCPU-minutes.", "A calculation may also rest on runs that weren't added for it."]}}